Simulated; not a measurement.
{"formula": "In(NH3)2F3", "space_group": "C2/m", "property": "electric field gradients and quadrupole couplings", "method": {"name": "r²SCAN+rVV10", "program": "dft", "known_error": "In our tests on 74 crystals, 83 quadrupole couplings of various elements lay typically 10% from the measured ones, and within 25% four times in five, though small ones can be far off."}, "notes": ["The gradients are for atoms at rest. Vzz is the tensor's principal value of largest size. A coupling is the size of eQVzz/h, for the isotope's tabulated quadrupole moment Q (Stone, IAEA, INDC(NDS)-0833, 2021). A site's number counts its element's sites in the structure's order.", "Spin–orbit coupling is left out, which can move the gradients at and beside In. In our tests it moved some heavy elements' by next to nothing, and Bi's in Bi₂Se₃ by over half.", "Our tests had no ²H, and no ¹⁴N in a molecule. Where water or a CH₃, NH₃ or NH₄ group turns, a measured coupling is an average, and can be far smaller.", "The remaining notes are on the crystal's structure and ground state.", "The gap in r²SCAN+rVV10 is typically 20 to 30% too narrow, by our tests."], "caution": "Some of these results are doubtful; see the notes after them.", "values": {"sites": {"In": {"Vzz_1e21_V_per_m2": 12.8, "asymmetry": 0.92, "Vzz_axis": "along b (towards a neighbouring F)", "isotope": "115In", "quadrupole_coupling_size_MHz": 238, "highest_NQR_line_MHz": 36.8}, "N": {"Vzz_1e21_V_per_m2": -4.27, "asymmetry": 0.38, "isotope": "14N", "quadrupole_coupling_size_MHz": 2.11, "highest_NQR_line_MHz": 1.78}, "H1": {"Vzz_1e21_V_per_m2": 3.59, "asymmetry": 0.05, "isotope": "2H", "quadrupole_coupling_size_MHz": 0.248, "highest_NQR_line_MHz": 0.189}, "H2": {"Vzz_1e21_V_per_m2": 2.94, "asymmetry": 0.06, "isotope": "2H", "quadrupole_coupling_size_MHz": 0.203, "highest_NQR_line_MHz": 0.156}, "F1": {"Vzz_1e21_V_per_m2": 10.3, "asymmetry": 0.09}, "F2": {"Vzz_1e21_V_per_m2": 6.57, "asymmetry": 0.19}}}, "structure": {"cell": {"a": 9.814, "b": 4.257, "c": 6.966, "beta": 130.63}, "sites": [["In", "2a", 0, 0, 0], ["N", "4i", 0.2928, 0, 0.3019], ["H", "4i", 0.3333, 0, 0.4784], ["H", "8j", 0.1506, 0.3059, 0.7098], ["F", "2b", 0, 0.5, 0], ["F", "4i", 0.0315, 0, 0.7329]], "relaxed_in": "r²SCAN+rVV10", "starting_structure": "a calculated one, made by putting other elements into a structure from the Materials Project or the Crystallography Open Database and relaxing it with the learned potential PET-OMat"}, "ground_state": {"method": "r²SCAN+rVV10", "program": "dft", "energy_above_hull_meV_per_atom": 0, "magnetic_order": "none"}, "notes_on_the_results": {"notes": ["By Löwdin's projections, In's p orbital along the axis of Vzz holds 0.29 electrons, and the two across it 0.36 each on average. These counts move charge from anions to cations, so they compare only between sites with like neighbours, and to about 0.03 electron. In our tests an imbalance of under 0.2 electron followed the gradient poorly.", "Where the asymmetry is near 1, Vzz's sign and axis say little."]}, "run_times": {"this_property": ["r²SCAN+rVV10 single point with electric field gradients (12 atoms, 360 k-points): 3 s on 16 vCPUs (AMD EPYC).", "r²SCAN+rVV10 single point (12 atoms, 360 k-points): 9 s on 16 vCPUs (Intel Xeon).", "Together these used 3.2 vCPU-minutes."]}}